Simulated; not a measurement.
{"formula": "CaZn5", "space_group": "P6/mmm", "property": "shifts of the vibrations at Γ with pressure", "method": {"name": "harmonic modes at Γ, from force constants by perturbation theory in r²SCAN, in cells with 2% less and more volume, with the shape and atoms relaxed", "program": "The DFT code, with our own scripts for the modes and their slopes", "known_error": "In our only test on a metal, Sb, the slope was nearly twice the measured one, while in 14 insulators without moments, half of 62 measured slopes, all under 10 cm⁻¹ per GPa, were met within 0.4."}, "notes": ["A Grüneisen parameter is −d ln ν/d ln V, and a slope is that times the frequency over the bulk modulus, both at zero pressure and 0 K.", "In our tests, two codes' Grüneisen parameters differed by up to 0.15 for lines above 170 cm⁻¹, and mostly by up to 0.4 for those from 90 to 150, and none under 90 was compared. For a line near 90 cm⁻¹ that pressure softens fast, they were −5.9 and −4.4.", "In our tests on 20 non-magnetic metals in r²SCAN, 1.5 times the k-points along each axis changed the highest line's Grüneisen parameter by 3% or less in 18, and by 10 and 14% in the other two.", "The k-points can move a metal's low modes far: in our tests a denser mesh raised one by half in one metal, and made a large imaginary one real in another."], "caution": "Some of these results are doubtful; see the notes after them.", "structure": {"cell": {"a": 5.317, "c": 4.169}, "sites": [["Ca", "1a", 0, 0, 0], ["Zn", "2c", "1/3", "2/3", 0], ["Zn", "3g", 0.5, 0, 0.5]], "relaxed_in": "r²SCAN", "starting_structure": "a calculated one from the Materials Project"}, "values": {"highest_mode_slope_cm-1_per_GPa": 5.9, "highest_mode_gruneisen_parameter": 1.81, "least_gruneisen_parameter_of_modes_from_50_cm-1": 0.5, "modes": [{"frequency_cm-1": 87, "symmetry": "B1u", "allowed_in": "neither Raman nor infrared", "gruneisen_parameter": 0.5, "slope_cm-1_per_GPa": 0.6, "kinetic_energy_and_motion": "Zn 100%"}, {"frequency_cm-1": 97, "symmetry": "E1u", "allowed_in": "infrared", "gruneisen_parameter": 2.1, "slope_cm-1_per_GPa": 2.9, "kinetic_energy_and_motion": "Zn 97%"}, {"frequency_cm-1": 124, "symmetry": "A2u", "allowed_in": "infrared", "gruneisen_parameter": 1.6, "slope_cm-1_per_GPa": 2.7, "kinetic_energy_and_motion": "Ca 87%"}, {"frequency_cm-1": 129, "symmetry": "E2g", "allowed_in": "Raman", "gruneisen_parameter": 1.9, "slope_cm-1_per_GPa": 3.3, "kinetic_energy_and_motion": "Zn 100%"}, {"frequency_cm-1": 146, "symmetry": "E2u", "allowed_in": "neither Raman nor infrared", "gruneisen_parameter": 1.8, "slope_cm-1_per_GPa": 3.6, "kinetic_energy_and_motion": "Zn 100%"}, {"frequency_cm-1": 161, "symmetry": "E1u", "allowed_in": "infrared", "gruneisen_parameter": 2.1, "slope_cm-1_per_GPa": 4.7, "kinetic_energy_and_motion": "Zn 92%"}, {"frequency_cm-1": 169, "symmetry": "B1g", "allowed_in": "neither Raman nor infrared", "gruneisen_parameter": 1.9, "slope_cm-1_per_GPa": 4.5, "kinetic_energy_and_motion": "Zn 100%"}, {"frequency_cm-1": 211, "symmetry": "E1u", "allowed_in": "infrared", "gruneisen_parameter": 1.9, "slope_cm-1_per_GPa": 5.5, "kinetic_energy_and_motion": "Ca 78%, Zn 22%"}, {"frequency_cm-1": 219, "symmetry": "B2u", "allowed_in": "neither Raman nor infrared", "gruneisen_parameter": 2.28, "slope_cm-1_per_GPa": 6.9, "kinetic_energy_and_motion": "Zn 100%"}, {"frequency_cm-1": 235, "symmetry": "A2u", "allowed_in": "infrared", "gruneisen_parameter": 1.81, "slope_cm-1_per_GPa": 5.9, "kinetic_energy_and_motion": "Zn 98%"}], "bulk_modulus_GPa": 73, "percent_change_of_axes_for_1_percent_of_volume": {"a": 0.38, "c": 0.25}}, "ground_state": {"method": "r²SCAN", "program": "dft", "energy_above_hull_meV_per_atom": 0, "magnetic_order": "none"}, "notes_on_the_results": {"notes": ["If it's really a metal, free electrons largely hide the infrared lines.", "A separate calculation of its harmonic spectrum, by frozen waves, found no imaginary mode at its own wavevectors."]}, "run_times": {"this_property": ["r²SCAN relaxation in a fixed cell, 5 runs (6 atoms, 1,200 k-points, 1 step): 6 to 7 s each on 16 vCPUs (AMD EPYC), summing to 31 s.", "r²SCAN DFPT Γ-point phonons with their ground state, 3 runs (6 atoms, 1,200 k-points): 4.4 to 5.7 min each on 16 vCPUs (AMD EPYC), summing to 15 min.", "Together these used 4.1 vCPU-hours."]}}